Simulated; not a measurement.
{"formula": "Ti4NbGa3", "space_group": "I4/mmm", "property": "relaxed structure and formation energy", "method": {"name": "r²SCAN", "program": "dft", "known_error": "On alloys and other crystals with few anions or none in our tests, it missed measured formation enthalpies by 0.05 eV per atom and volumes by 1.5% on average. Its competing phases and elements may have used any of our builds. Put on one zero, their energies agreed within 0.13 meV per atom in nine of ten, but about one magnetic run in fifty ended in another state."}, "notes": ["The hull is built from a list of measured and predicted phases of these elements, in the same method. Most of those were relaxed by a learned potential and then loosely by DFT, which in a few left the potential's cell as it was.", "In our tests the cohesive energies of 22 transition metals missed by 0.4 eV per atom on average, and a compound carries its elements' errors in proportion.", "The states at the Fermi level are averaged over about 0.1 eV.", "A label such as Ga1 counts that element's sites, in the structure's order.", "The formation energy is relative to ω-Ti (lower in r²SCAN than its usual form), bcc Nb and α-Ga."], "structure": {"cell": {"a": 4.402, "c": 13.165}, "sites": [["Ti", "8g", 0, 0.5, 0.1249], ["Nb", "2a", 0, 0, 0], ["Ga", "2b", 0, 0, 0.5], ["Ga", "4e", 0, 0, 0.2432]], "relaxed_in": "r²SCAN", "before_relaxation": {"source": "a calculated one from the Alexandria database", "space_group": "I4/mmm", "cell": {"a": 4.413, "c": 13.307}, "sites": [["Ti", "8g", 0, 0.5, 0.1246], ["Nb", "2a", 0, 0, 0], ["Ga", "2b", 0, 0, 0.5], ["Ga", "4e", 0, 0, 0.2438]]}}, "values": {"formation_energy_eV_per_atom": -0.448, "energy_above_hull_meV_per_atom": 49, "cohesive_energy_eV_per_atom": 4.66, "band_gap_eV": 0.0, "states_at_fermi_level_per_eV_per_atom": 0.39, "unenhanced_sommerfeld_coefficient_mJ_per_K2_per_mol_of_atoms": 0.91, "density_g_per_cm3": 6.42, "volume_Å3_per_atom": 15.95, "magnetic_order": "none", "dimensions_of_bonding": 3, "is_polar": false, "nearest_neighbours_Å": {"Ti–Ga": 2.7, "Ti–Nb": 2.75}, "neighbours": {"Ti": "6 Ga (2 at 2.70, 2 at 2.75 and 2 at 2.80 Å), 2 Nb at 2.75 Å and 6 Ti (4 at 3.11 and 2 at 3.29 Å)", "Nb": "8 Ti at 2.75 Å and 6 Ga (4 at 3.11 and 2 at 3.20 Å)", "Ga1": "8 Ti at 2.75 Å and 4 Nb at 3.11 Å", "Ga2": "8 Ti (4 at 2.70 and 4 at 2.80 Å), 4 Ga at 3.12 Å and 1 Nb at 3.20 Å"}, "lowest_mixture_of_other_formulas": [{"formula": "Ti5Ga3", "space_group": "I4/mcm", "share_of_atoms": 0.5, "formation_energy_eV_per_atom": -0.507, "structure_is_from": "the Materials Project"}, {"formula": "TiNbGa", "space_group": "P6_3/mmc", "share_of_atoms": 0.375, "formation_energy_eV_per_atom": -0.471, "structure_is_from": "Alexandria"}, {"formula": "TiGa", "space_group": "P4/mmm", "share_of_atoms": 0.125, "formation_energy_eV_per_atom": -0.527, "structure_is_from": "the Materials Project"}], "energy_above_that_mixture_meV_per_atom": 49}, "notes_on_the_results": {"notes": ["DFT reaches this structure both by itself and after a learned potential has taken the relaxation's first steps. No distortion of lower symmetry was looked for, except any that an order of spins or orbitals brings, so the crystal may be unstable against one.", "Another structure of this formula, one built by analogy with a form of Zr₄NbGa₃, in space group I4/mcm, lies 38 meV per atom below the crystal. That structure has a formation energy of −0.486 eV per atom and 16.4 Å³ per atom, and is listed with 16 atoms in its primitive cell. On its own mesh of k-points, that structure's gap is zero in r²SCAN.", "No lower state came from starting with parallel spins."]}, "run_times": {"relaxation_and_ground_state": ["The learned potential PET-MAD, first guess at the structure, which DFT may not use (8 atoms): 10 s on 4 vCPUs (Intel Xeon).", "r²SCAN single point, 6 runs (8 atoms): from 8 s (75 k-points, spin-polarised) to 16 s (800 k-points) on 4 vCPUs, summing to 63 s.", "r²SCAN relaxation, 2 runs (8 atoms): 9 s (147 k-points, 4 steps) and 18 s (288 k-points, 6 steps) on 4 vCPUs.", "r²SCAN single point with band energies (8 atoms, 400 k-points, bands at 172 k-points): 19 s on 4 vCPUs (AMD EPYC).", "Together these used 7.9 vCPU-minutes."]}}